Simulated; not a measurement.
{"formula": "ScInBr4", "space_group": "C2/m", "property": "effective masses", "method": {"name": "r²SCAN+rVV10 without spin–orbit coupling or phonons, as the bare bands' conductivity masses, averaged over each edge's carriers at 300 K", "program": "The DFT code and BoltzTraP2 26.3.1", "known_error": "In our tests against HSE06 with spin–orbit coupling, r²SCAN's mean masses were 8% off for the electrons of 12 semiconductors and 13% off for the holes of nine, which were mostly too light."}, "notes": ["The layers lie in the bc plane.", "A carrier's mass is the harmonic mean over directions.", "The distance to the next band is the least at one k-point, among the states within 0.1 eV of the edge.", "Spin–orbit coupling on its heavy atoms can change the masses markedly.", "Values are capped at 50 mₑ. A heavier mass is only rough, and the interpolation's noise can make it far too light.", "Coordinates of k are in the reciprocal axes of the conventional cell.", "The remaining notes are on the crystal's structure and ground state.", "The gap of a halide in r²SCAN+rVV10 is typically 25 to 35% too narrow, by our tests."], "structure": {"cell": {"a": 12.365, "b": 3.932, "c": 8.118, "beta": 106.42}, "sites": [["Sc", "2a", 0, 0, 0], ["In", "2d", 0, 0.5, 0.5], ["Br", "4i", 0.1371, 0, 0.3092], ["Br", "4i", 0.3789, 0, 0.0891]], "relaxed_in": "r²SCAN+rVV10", "starting_structure": "a calculated one from the Alexandria database"}, "values": {"electron_mass_mₑ": 1.3, "electron_masses_by_direction_mₑ": {"along b": 0.55, "along a": 2.5, "normal to the ab plane": "over 50"}, "electron_mass_within_layers_mₑ": 1.1, "electron_density_of_states_mass_mₑ": 3.0, "effective_density_of_conduction_states_at_300_K_per_cm3": 1.3e+20, "conduction_bottom_at": "zone-boundary point k = (1, 0, −0.5)", "distance_to_the_next_conduction_band_eV": 0.84, "hole_mass_mₑ": 0.79, "hole_masses_by_direction_mₑ": {"at 3° from c": 0.31, "along b": 2.1, "at 3° from the normal to the bc plane": 18}, "hole_mass_within_layers_mₑ": 0.54, "hole_density_of_states_mass_mₑ": 1.9, "effective_density_of_valence_states_at_300_K_per_cm3": 6.6e+19, "valence_top_at": "zone-boundary point k = (0, 0, 0.5)", "distance_to_the_next_valence_band_eV": 0.94}, "ground_state": {"method": "r²SCAN+rVV10", "program": "dft", "energy_above_hull_meV_per_atom": 50, "magnetic_order": "none"}, "notes_on_the_results": {"notes": ["Electrons, whose edge lies at the zone-boundary point k = (1, 0, −0.5): 0.55 mₑ along b, 2.51 along a and 580 normal to the ab plane, with a harmonic mean of 1.34. Within the layers the mass runs from 0.55 mₑ along b to 28.5 along c, with a harmonic mean of 1.07. Their density-of-states mass, with all bands and valleys, is 3.03 mₑ. At the edge's own wavevector, the next band lies 0.94 eV higher. Among the states within 0.1 eV of the edge, that vertical distance falls to about 0.84 eV."]}, "run_times": {"this_property": ["r²SCAN+rVV10 single point with band energies (6 atoms, 60 k-points, bands at 86 k-points): 13 s on 4 vCPUs (Intel Xeon).", "r²SCAN+rVV10 single point with band energies, 4 runs (6 atoms, 60 k-points): from 4 s (bands at 320 k-points) to 16 s (bands at 260 k-points) on 16 vCPUs, summing to 34 s.", "BoltzTraP2, band interpolation and Boltzmann transport (6 atoms, 2 bands, 601 irreducible k-points): 6 s on 4 vCPUs (AMD EPYC).", "Together these used 10 vCPU-minutes."]}}